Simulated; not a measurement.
{"material": "CaPtGe2", "space_group": "Immm (71)", "method": "Plane-wave PAW DFT in our DFT code, on a perfect, fully ordered crystal, which may really be disordered, or stable only at another pressure or temperature. The main method, r²SCAN, relaxed it at 0 K within its space group, and searched its primitive cell for a lower electronic or magnetic state. Its Fermi surface is in r²SCAN, PBEsol, LAK (the meta-GGA of Lebeda, Aschebrock and Kümmel), HSE06 and r²SCAN with spin–orbit coupling, all from that structure and any moments, with no further search. Spin–orbit coupling is left out unless it's named. The interpolated bands were cut into sheets at a row of energies, for a thermal mean at 295 K, and Chambers's formula was summed over the electrons' semiclassical orbits on them, without magnetic breakdown. Except in any section on phonons, the scattering isn't calculated. Every state is assumed to have either the same mean free path λ or the same relaxation time, whose size then cancels from the weak-field Hall coefficient. In r²SCAN, PBEsol, LAK, HSE06 and r²SCAN with spin–orbit coupling the sheets are the program's coarser ones, since the run with the usual ones failed. The Hall tensors for assumed scattering in r²SCAN, PBEsol, LAK, HSE06 and r²SCAN with spin–orbit coupling, at 295 K, and any bands' parts of them, come instead from further runs, in which our own code summed the weak-field limit of Chambers's formula over the sheets' triangles, with no orbits. Those sheets were cut at the usual accuracy.", "definitions": "The Hall tensor R is that of E = (R B) × J, and is negative for electrons. Its mean is a third of its trace. The Hall density is 1/|eR|, from that mean, and counts the carriers only for a single round pocket. ρλ is the resistivity times an equal path, and its mean is that of the mean conductivity. The Hall mobility is the size of the mean R over the mean resistivity, so in an anisotropic metal it mixes directions. It's left out where the anisotropy is extreme, or puts it above the mobility for every choice of axes. The ballistic conductance is per area of the named plane. x lies along a, y in the plane of a and b, and z at right angles to both.", "tests": "Our tests, as shares of a Hall tensor's largest component (or of 0.5e-10 m³/C, if that is more), for assumed scattering: in the main method, finer meshes and sheets moved about 4,000 metals' tensors at 0 K by a median 0.3%, about one in 100 by over 10%, and the worst by 56%. Our own sum over the triangles stands in for the orbits where the usual sheets failed, where ρλ differs over tenfold between directions, or where the tensors at 0 and 295 K lie very far apart. In PBEsol, VASP with BoltzTraP2 repeated 131 cells of up to 8 atoms within a median 2.5% for equal paths and 5% for equal times, though a tenth were over about 20% off, and the worst 73%. The finer settings moved the mean transverse magnetoresistance at 100 T nm by a median 0.3% of itself and up to 20%, where it's over 0.001%. HSE06's k-mesh is twice as coarse as the others', and neither it nor the phonons' meshes were tested.", "lab_check": "Our Hall coefficients missed their lab check, which was fixed beforehand for equal paths. In 15 nonmagnetic compounds at room temperature, two of them silicides and none an aluminide, the main method's differed from the measured ones by a median 59%, with one sign wrong, and 5 of 14 elements' signs were wrong too. For equal times the compounds' differed by 57%, with no sign wrong. With the phonons' own scattering they differed by 39%, with no sign wrong, in the 14 that gave a value. Most of the measurements are of films or were read off figures, and three doubtful ones were left out. Other studies of three of our worst misses, which we looked for only afterwards, differ from those used by up to tenfold and lie nearer to ours, so these figures may overstate our errors up to twofold.", "doubts": ["Some of these results are doubtful; see the notes after them."], "with_the_phonons'_scattering": "Its phonons weren't calculated, so its stability is unchecked too.", "Hall_coefficient_at_295_K_for_assumed_scattering_1e-10_m3_C": {"r²SCAN": {"equal_mean_free_paths": {"field along a": -2.44, "field along b": 1.74, "field along c": -0.711, "mean": -0.47}, "equal_relaxation_times": {"field along a": -2.68, "field along b": 1.85, "field along c": 0.512, "mean": -0.107}}, "PBEsol": {"equal_mean_free_paths": {"field along a": -2.96, "field along b": 2.27, "field along c": -0.978, "mean": -0.557}, "equal_relaxation_times": {"field along a": -3.7, "field along b": 2.0, "field along c": 0.416, "mean": -0.429}}, "LAK": {"equal_mean_free_paths": {"field along a": -3.25, "field along b": 1.69, "field along c": -0.148, "mean": -0.569}, "equal_relaxation_times": {"field along a": -2.99, "field along b": 1.95, "field along c": 0.742, "mean": -0.099}}, "HSE06": {"equal_mean_free_paths": {"field along a": -3.23, "field along b": 1.21, "field along c": 0.938, "mean": -0.362}, "equal_relaxation_times": {"field along a": -1.27, "field along b": 1.87, "field along c": 1.45, "mean": 0.681}}, "r²SCAN with spin–orbit coupling": {"equal_mean_free_paths": {"field along a": -1.91, "field along b": 1.87, "field along c": -0.083, "mean": -0.041}, "equal_relaxation_times": {"field along a": -1.33, "field along b": 2.87, "field along c": 0.947, "mean": 0.829}}}, "its_mean_for_equal_paths": {"sign": "It's within 0.05e-10 m³/C of zero in at least one method, so its sign is unsure.", "range_across_methods_1e-10_m3_C": 0.528, "as_percent_of_their_mean_size": 130.0, "equal_times_give_the_opposite_sign_in": ["HSE06"]}, "from_that_mean": {"r²SCAN": {"sign": "as of electrons", "Hall_density_1e22_per_cm3": 13.3, "Hall_density_per_atom": 2.62, "Hall_mobility_for_each_nm_of_path_cm2_V_s": 0.206}, "PBEsol": {"sign": "as of electrons", "Hall_density_1e22_per_cm3": 11.2, "Hall_density_per_atom": 2.21, "Hall_mobility_for_each_nm_of_path_cm2_V_s": 0.246}, "LAK": {"sign": "as of electrons", "Hall_density_1e22_per_cm3": 11.0, "Hall_density_per_atom": 2.16, "Hall_mobility_for_each_nm_of_path_cm2_V_s": 0.248}}, "by_band_in_r²SCAN_for_equal_paths": {"about": "The bands near the Fermi level, upwards in energy, but for those with next to no part. Two that a screw axis sticks together on a face of the zone count as one.", "bands": [{"percent_of_the_conductivity": 0.3, "part_of_the_mean_Hall_coefficient_1e-10_m3_C": 0.427}, {"percent_of_the_conductivity": 24.0, "part_of_the_mean_Hall_coefficient_1e-10_m3_C": -0.545}, {"percent_of_the_conductivity": 21.4, "part_of_the_mean_Hall_coefficient_1e-10_m3_C": -1.54}, {"percent_of_the_conductivity": 22.0, "part_of_the_mean_Hall_coefficient_1e-10_m3_C": -0.065}, {"percent_of_the_conductivity": 32.1, "part_of_the_mean_Hall_coefficient_1e-10_m3_C": 1.39}, {"percent_of_the_conductivity": 0.2, "part_of_the_mean_Hall_coefficient_1e-10_m3_C": -0.137}]}, "magnetoresistance": {"about": "The rise of the resistivity in a field, in % and to no finer than 0.001, for equal paths. It depends only on the field times the path. A mean is over fields and currents along x, y and z. These values have no lab check.", "transverse_mean": {"r²SCAN": {"100 T nm": 2.3, "1000 T nm": 55.0}, "PBEsol": {"100 T nm": 2.7, "1000 T nm": 60.0}, "LAK": {"100 T nm": 2.1, "1000 T nm": 52.0}, "HSE06": {"100 T nm": 2.2, "1000 T nm": 49.0}, "r²SCAN with spin–orbit coupling": {"100 T nm": 1.7, "1000 T nm": 50.0}}, "longitudinal_mean": {"r²SCAN": {"100 T nm": 1.3, "1000 T nm": 26.0}, "PBEsol": {"100 T nm": 1.4, "1000 T nm": 27.0}, "LAK": {"100 T nm": 1.2, "1000 T nm": 26.0}, "HSE06": {"100 T nm": 1.3, "1000 T nm": 27.0}, "r²SCAN with spin–orbit coupling": {"100 T nm": 0.84, "1000 T nm": 24.0}}, "in_r²SCAN_at_100_T_nm": {"field along x": {"current along x": 0.25, "current along y": 2.1, "current along z": 1.6}, "field along y": {"current along x": 1.0, "current along y": 2.3, "current along z": 4.3}, "field along z": {"current along x": 0.64, "current along y": 4.1, "current along z": 1.4}}}, "Fermi_surface": {"r²SCAN": {"rho_lambda_1e-16_ohm_m2": {"along a": 14.6, "along b": 39.7, "along c": 26.2, "mean": 22.8}, "mean_speed_1e5_m_s": 6.37, "ballistic_conductance_1e15_S_m2": {"(001)": 0.284, "(100)": 0.436, "(010)": 0.229, "(110)": 0.398, "(101)": 0.43, "(011)": 0.25, "(111)": 0.395}}, "PBEsol": {"rho_lambda_1e-16_ohm_m2": {"along a": 14.5, "along b": 38.0, "along c": 27.0, "mean": 22.6}, "mean_speed_1e5_m_s": 5.84, "ballistic_conductance_1e15_S_m2": {"(001)": 0.279, "(100)": 0.438, "(010)": 0.235, "(110)": 0.402, "(101)": 0.432, "(011)": 0.254, "(111)": 0.399}}, "LAK": {"rho_lambda_1e-16_ohm_m2": {"along a": 14.8, "along b": 40.7, "along c": 25.8, "mean": 22.9}, "mean_speed_1e5_m_s": 6.6, "ballistic_conductance_1e15_S_m2": {"(001)": 0.285, "(100)": 0.433, "(010)": 0.225, "(110)": 0.395, "(101)": 0.426, "(011)": 0.248, "(111)": 0.392}}, "HSE06": {"rho_lambda_1e-16_ohm_m2": {"along a": 14.9, "along b": 45.7, "along c": 25.5, "mean": 23.4}, "mean_speed_1e5_m_s": 7.62, "ballistic_conductance_1e15_S_m2": {"(001)": 0.285, "(100)": 0.429, "(010)": 0.21, "(110)": 0.388, "(101)": 0.422, "(011)": 0.237, "(111)": 0.385}}, "r²SCAN with spin–orbit coupling": {"rho_lambda_1e-16_ohm_m2": {"along a": 14.7, "along b": 43.3, "along c": 27.0, "mean": 23.4}, "mean_speed_1e5_m_s": 5.88, "ballistic_conductance_1e15_S_m2": {"(001)": 0.277, "(100)": 0.43, "(010)": 0.211, "(110)": 0.392, "(101)": 0.424, "(011)": 0.238, "(111)": 0.389}}}, "at_0_K": {"Hall_coefficient_1e-10_m3_C": {"r²SCAN": {"equal_mean_free_paths": {"field along a": -2.62, "field along b": 0.433, "field along c": -2.99, "mean": -1.72}, "equal_relaxation_times": {"field along a": -2.15, "field along b": 1.24, "field along c": -0.304, "mean": -0.403}}}, "largest_change_of_a_component_with_finer_meshes_and_sheets_in_r²SCAN": {"equal_mean_free_paths": {"1e-10_m3_C": 0.017, "percent_of_the_largest_component": 0.6}, "equal_relaxation_times": {"1e-10_m3_C": 0.029, "percent_of_the_largest_component": 1.3}}}, "copper_calculated_likewise": {"Hall_coefficient_at_295_K_1e-10_m3_C": {"with_the_phonons'_scattering": {"r²SCAN": -0.399, "PBEsol": -0.389, "RPBE": -0.477}, "equal_mean_free_paths": {"r²SCAN": -0.357, "PBEsol": -0.358, "LAK": -0.35, "HSE06": -0.375}, "equal_relaxation_times": {"r²SCAN": -0.452, "PBEsol": -0.453, "LAK": -0.444, "HSE06": -0.472}}, "transverse_magnetoresistance_at_100_T_nm_percent": {"r²SCAN": 0.027, "PBEsol": 0.027, "LAK": 0.027, "HSE06": 0.028}}, "structure_in_r²SCAN": {"conventional_cell": {"lengths_A": [4.4205, 8.8518, 16.1034], "angles_deg": [90.0, 90.0, 90.0]}, "primitive_vectors_A": [[-2.2102, 4.4259, 8.0517], [2.2102, -4.4259, 8.0517], [2.2102, 4.4259, -8.0517]], "fractional_sites": [["Ca", 0.2464, 0.0, 0.2464], ["Ca", 0.7536, 0.0, 0.7536], ["Ca", 0.2028, 0.2028, 0.0], ["Ca", 0.7972, 0.7972, 0.0], ["Pt", 0.6019, 0.3516, 0.2503], ["Pt", 0.1013, 0.3516, 0.7497], ["Pt", 0.8987, 0.6484, 0.2503], ["Pt", 0.3981, 0.6484, 0.7497], ["Ge", 0.4228, 0.4228, 0.0], ["Ge", 0.5772, 0.5772, 0.0], ["Ge", 0.0749, 0.5749, 0.5], ["Ge", 0.9251, 0.4251, 0.5], ["Ge", 0.5484, 0.1973, 0.351], ["Ge", 0.8463, 0.1973, 0.649], ["Ge", 0.1537, 0.8027, 0.351], ["Ge", 0.4516, 0.8027, 0.649]]}, "notes_on_the_results": {"doubts": ["In HSE06 the program warned of a possible lower state, with a gap or unpaired spins, though true metals can get that warning too. None was searched for.", "For a field along at least one axis, the Hall coefficient's sign depends on the scattering.", "In r²SCAN its bands' parts of the mean Hall coefficient for equal paths nearly cancel, so unequal scattering could change even its sign.", "In r²SCAN its ρλ differs 2.7-fold between directions, so a polycrystal's Hall coefficient can lie far from this mean."]}, "run_times": ["relaxation of the crystal in our DFT code, with no result as it ran out of memory: 1,759 s on 32 vCPUs (AMD EPYC).", "relaxation of the crystal in our DFT code, with no result as it ran out of memory: 1,908 s on 60 vCPUs (Intel Xeon).", "r²SCAN relaxation of the crystal, with a search for lower electronic states, in our DFT code (16 atoms): 1,050 s on 32 vCPUs (Intel Xeon).", "r²SCAN Fermi sheets at 295 K, with their orbits in a magnetic field, in our DFT code, in which at least one calculation stopped for want of memory: 652 s on 16 vCPUs (AMD EPYC).", "r²SCAN Fermi sheets at 295 K, with their orbits in a magnetic field, in our DFT code (16 atoms): 392 s on 16 vCPUs (Intel Xeon).", "r²SCAN Fermi sheets at 0 K, with their orbits in a magnetic field, in our DFT code, 2 runs (16 atoms): 370 to 468 s each on 16 vCPUs (AMD EPYC, Intel Xeon).", "PBEsol Fermi sheets at 295 K, with their orbits in a magnetic field, in our DFT code, in which at least one calculation stopped for want of memory: 231 s on 16 vCPUs (AMD EPYC).", "PBEsol Fermi sheets at 295 K, with their orbits in a magnetic field, in our DFT code (16 atoms): 220 s on 16 vCPUs (Intel Xeon).", "LAK Fermi sheets at 295 K, with their orbits in a magnetic field, in our DFT code, in which at least one calculation stopped for want of memory: 912 s on 16 vCPUs (Intel Xeon).", "LAK Fermi sheets at 295 K, with their orbits in a magnetic field, in our DFT code (16 atoms): 233 s on 16 vCPUs (AMD EPYC 9755).", "HSE06 Fermi sheets at 295 K, with their orbits in a magnetic field, in our DFT code, in which at least one calculation stopped for want of memory: 543 s on 16 vCPUs (Intel Xeon).", "HSE06 Fermi sheets at 295 K, with their orbits in a magnetic field, in our DFT code (16 atoms): 221 s on 16 vCPUs (Intel Xeon).", "r²SCAN with spin–orbit coupling Fermi sheets at 295 K, with their orbits in a magnetic field, in our DFT code, in which at least one calculation stopped for want of memory, 2 runs: 257 to 467 s each on 16 vCPUs (AMD EPYC).", "r²SCAN with spin–orbit coupling Fermi sheets at 295 K, with their orbits in a magnetic field, in our DFT code (16 atoms): 375 s on 32 vCPUs (Intel Xeon).", "r²SCAN Fermi sheets at 295 K, for the sum over their triangles, in our DFT code (16 atoms): 2,405 s on 16 vCPUs (Intel Xeon).", "PBEsol Fermi sheets at 295 K, for the sum over their triangles, in our DFT code (16 atoms): 1,898 s on 16 vCPUs (Intel Xeon).", "LAK Fermi sheets at 295 K, for the sum over their triangles, in our DFT code (16 atoms): 1,265 s on 16 vCPUs (AMD EPYC 9755).", "HSE06 Fermi sheets at 295 K, for the sum over their triangles, in our DFT code (16 atoms): 4,094 s on 16 vCPUs (Intel Xeon).", "r²SCAN with spin–orbit coupling Fermi sheets at 295 K, for the sum over their triangles, in our DFT code, in which at least one calculation stopped for want of memory: 256 s on 16 vCPUs (AMD EPYC).", "r²SCAN with spin–orbit coupling Fermi sheets at 295 K, for the sum over their triangles, in our DFT code, in which at least one calculation stopped for want of memory: 495 s on 32 vCPUs (Intel Xeon).", "r²SCAN with spin–orbit coupling Fermi sheets at 295 K, for the sum over their triangles, in our DFT code (16 atoms): 1,870 s on 32 vCPUs (AMD EPYC)."]}